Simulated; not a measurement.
{"case": "F as an interstitial at the interface of SiO₂ on 4H-SiC(0001)", "method": "The results below are calculated by density functional theory, and not measured. Each follows the name of its functional. The learned potential PET-MAD relaxed 254 starting structures. From its lowest, the roomiest holes, forms found in other regions and displacements of the best, r²SCAN in our DFT code (PAW, 500 eV, Gaussian smearing of 0.1 eV) relaxed 32 to 0.02 eV/Å on a shifted 3×3 k-mesh, and gave the listed sites' values on 6×6. The slab has a dipole correction. Its two ends are held, at the distance that PET-MAD's relaxation or else the clean cell gave, unless r²SCAN's stress across it was over 0.3 GPa and so reset that. HSE06, also in our DFT code, ran on the whole cell at r²SCAN's structures. Its value is its difference from r²SCAN on 3×3, added to r²SCAN's. Taking that on 2×2 instead moves the energies and shifts that are given by up to 0.07 eV. A site has spin only where a moment is given, but HSE06 also allows it on the others that have no wide gap. Nothing has spin–orbit coupling.", "check_against_measurements": "This method failed its check against measurements: at Si/SiO₂, r²SCAN missed six segregation energies from silicon's interior by 0.46 eV (root mean square), binding all five donors and acceptors 0.4 to 0.5 eV too weakly, and HSE06 did no better. Four energies that involve the oxide's interior put the dopant 2.5 to 4.6 eV too high there, and five potential steps missed measured changes in the band offset, mostly at unknown densities of dopant, by 1.06 eV, against 0.64 eV for guessing no change. No measurement tested the offsets themselves, which site is lowest, or any interface but SiO₂ on Si and on SiC.", "numerical_checks": "In 13 cases at insulators, r²SCAN single points in VASP came within 0.06 eV of our DFT code's for one segregation energy each and any shift, and a finer k-mesh moved those by up to 0.03 eV. A longer search found one lower site for that energy, of N by 0.18 eV, and a form of Se in Si that only a dense sheet can take.", "limits": "This is one ordered interface at 0 K, with one dopant atom in each cell. It has no steps, dislocations, vacancies, clusters or second phases, which can dominate a real sample, and nothing tests whether so much of the dopant would dissolve.", "interface": "Calculated figures here are r²SCAN's, unless another method is named. The slab has 24 Å of 4H-SiC(0001), at r²SCAN's lattice constant (a = 3.077 Å), under 14 Å of SiO₂. This is its Si face, with no excess carbon. Its top bilayer is turned against the next, so the outer C plane is on a hexagonal site. The oxide strains that face, and stretches some Si–C bonds to 1.95 Å, against 1.89 in the crystal. The crystal is polar, and the clean slab has no carriers to screen that, so an electron's energy in it rises by 0.20 eV/nm towards the oxide. A dopant's carriers can screen this field, which then adds to its shift. The oxide is one small network of SiO₄ tetrahedra, of about 2.3 g/cm³ on average, which stands in for the glass but repeats with the cell. The middle of its widest cage is about 3.1 Å from the nearest atom. No bond dangles, and hydrogen closes both outer faces. The cell has seven Si atoms that bond both to O and to the semiconductor, with which they are counted. They lie in one plane, and each has one O neighbour. It is from 192 networks that were annealed by switching bonds under a model of springs. Of the denser ones, the learned potential PET-MAD picked and annealed four of low energy, and r²SCAN's energies chose among those. A real interface has many local structures, and this is only one. It was relaxed in r²SCAN with its top free, and its outer atoms at both ends are held from then on. Two dozen coolings of 3 ps with PET-MAD, which began at 700 to 1900 K, reached no lower structure (by more than 0.015 eV, once r²SCAN had relaxed the nearest).", "definitions": "The segregation energy is that of the cell with F on the lowest site found at the interface, less that with it on the lowest found in one side's interior, both as an interstitial. It is negative where the dopant prefers the interface, which reaches from about 2.4 Å under the boundary to 3.6 Å over it. The boundary is the height at which 4H-SiC, below, meets SiO₂. The energies in sites count from that lowest site at the interface. Every cell is neutral and has one dopant, so in an interior too the dopants form a sheet. Its carriers can pass to the other side, 1 to 2 nm away, so that reference isn't a bulk crystal's at a set Fermi level. The shift, or potential step, is the rise that the dopant gives to the bands of SiO₂ against those of 4H-SiC, from the electrostatic potential at each side's deep atoms. It wasn't tried in place of Si, C or O, where it may lie lower.", "warnings": ["There is no value at a lower density, so how far the results are from a lone dopant's is untested.", "Some of these results are doubtful; see the notes after them."], "dopant_density_in_1e14_per_cm2": 1.74, "segregation_energy_eV": {"from the interior of 4H-SiC": {"r2SCAN": -2.86, "HSE06": -3.03}, "from the interior of SiO₂": {"r2SCAN": null, "HSE06": null}}, "potential_step_eV": {"r2SCAN": 0.0, "HSE06": 0.0}, "lowest_site_at_the_interface": {"relaxed_in": "r2SCAN", "place": "the interface", "sort": "as an interstitial", "height_over_the_boundary_A": 0.8, "neighbours": "1 Si at 1.61 Å", "moment_muB": {"r2SCAN": 1.0}}, "partition_energy_eV": {"inside SiO₂ less inside 4H-SiC": {"r2SCAN": null, "HSE06": null}}, "sites": [{"relaxed_in": "r2SCAN", "place": "the interior of 4H-SiC", "sort": "as an interstitial", "height_over_the_boundary_A": -12.8, "neighbours": "3 Si at 1.86 Å", "counts_as_the_interface": false, "energy_eV": {"r2SCAN": 2.86, "HSE06": 3.03}, "raises_the_upper_ends_levels_against_the_lowers_by_eV": {"r2SCAN": -0.29}}, {"relaxed_in": "r2SCAN", "place": "the interface", "sort": "as an interstitial", "height_over_the_boundary_A": 0.4, "neighbours": "1 Si at 1.64 Å", "moment_muB": {"r2SCAN": 1.0}, "counts_as_the_interface": true, "energy_eV": {"r2SCAN": 0.34}, "potential_step_eV": {"r2SCAN": 0.04}}, {"relaxed_in": "r2SCAN", "place": "the interface", "sort": "as an interstitial", "height_over_the_boundary_A": 0.5, "neighbours": "1 Si at 1.69 Å", "counts_as_the_interface": true, "energy_eV": {"r2SCAN": 0.07, "HSE06": 0.31}, "potential_step_eV": {"r2SCAN": 0.31, "HSE06": 0.25}}, {"relaxed_in": "r2SCAN", "place": "the interface", "sort": "as an interstitial", "height_over_the_boundary_A": 0.8, "neighbours": "1 Si at 1.61 Å", "moment_muB": {"r2SCAN": 1.0}, "counts_as_the_interface": true, "energy_eV": {"r2SCAN": 0.0, "HSE06": 0.0}, "potential_step_eV": {"r2SCAN": 0.0, "HSE06": 0.0}}, {"relaxed_in": "r2SCAN", "place": "the interface", "sort": "as an interstitial", "height_over_the_boundary_A": 2.4, "neighbours": "1 Si at 1.58 Å", "largest_move_of_another_atom_A": 0.8, "moment_muB": {"r2SCAN": 1.0}, "counts_as_the_interface": true, "energy_eV": {"r2SCAN": 0.44}, "potential_step_eV": {"r2SCAN": 0.28}}, {"relaxed_in": "r2SCAN", "place": "the interior of SiO₂", "sort": "as an interstitial", "height_over_the_boundary_A": 9.6, "neighbours": "1 Si at 1.59 Å", "largest_move_of_another_atom_A": 0.9, "moment_muB": {"r2SCAN": 1.0}, "counts_as_the_interface": false, "energy_eV": {"r2SCAN": 0.68, "HSE06": 0.49}, "raises_the_upper_ends_levels_against_the_lowers_by_eV": {"r2SCAN": 0.16}}], "change_in_an_electrons_potential_energy": {"about": "In r²SCAN, with the dopant on that lowest site: the median over the other atoms in slices of 4 Å, against the deep atoms of 4H-SiC.", "height_over_the_boundary_A": [-24, -22, -18, -14, -10, -6, -2, 2, 6, 10, 13], "eV": [0.0, 0.0, 0.0, 0.0, 0.0, 0.0, 0.0, 0.01, 0.01, 0.0, 0.0]}, "why_null": ["For r²SCAN's segregation energy from SiO₂, HSE06's segregation energy from SiO₂, r²SCAN's partition energy and HSE06's partition energy: such values for the interior of SiO₂ missed measurements by 2.5 eV or more, so the calculated energies in the oxide are given only in sites."], "structures": {"about": "Cartesian positions in Å, both relaxed in r²SCAN. The doped one has the lowest site at the interface, and began with the dopant in a hole of the clean one. Atoms count from 1.", "cell": [[8.1421, 0.0, 0.0], [-4.0711, 7.0513, 0.0], [0.0, 0.0, 53.0045]], "boundary_z": 31.71, "held_atoms": [127, 128, 129, 130, 131, 132, 133, 134, 135, 136, 137, 138, 139, 140, 141, 142, 143, 144, 145, 146, 147, 152, 155, 157, 167, 168, 169, 184, 185, 192, 200, 204, 209], "clean": ["Si 6.969 1.342 30.853", "Si 3.491 5.376 30.814", "Si 4.032 2.375 30.948", "Si 0.632 6.305 31.010", "Si 1.122 3.301 30.806", "Si 1.724 0.345 30.861", "Si -1.759 4.384 30.957", "C 4.659 4.025 30.287", "C 5.204 0.984 30.384", "C 1.739 4.991 30.256", "C -1.143 6.050 30.363", "C 2.331 2.001 30.229", "C -0.636 3.034 30.238", "C 4.061 7.049 30.206", "Si 4.655 4.021 28.390", "Si 5.217 0.991 28.431", "Si 1.734 5.017 28.373", "Si -1.158 6.041 28.423", "Si 2.328 2.005 28.363", "Si -0.610 3.023 28.366", "Si 4.065 7.046 28.348", "C 6.955 1.336 27.750", "C 3.482 5.356 27.740", "C 4.077 2.340 27.756", "C 0.575 6.373 27.769", "C 1.148 3.343 27.737", "C 1.749 0.322 27.743", "C -1.753 4.376 27.749", "Si 6.964 1.335 25.865", "Si 3.483 5.359 25.859", "Si 4.073 2.342 25.868", "Si 0.574 6.375 25.874", "Si 1.154 3.347 25.859", "Si 1.744 0.324 25.861", "Si -1.752 4.368 25.864", "C 2.317 6.706 25.239", "C 5.812 2.685 25.236", "C 2.902 3.680 25.236", "C 3.487 0.665 25.237", "C -0.006 4.697 25.238", "C 0.572 1.667 25.240", "C -2.916 5.702 25.230", "Si 2.319 6.708 23.346", "Si 5.811 2.682 23.345", "Si 2.903 3.685 23.345", "Si 3.486 0.665 23.345", "Si -0.005 4.697 23.346", "Si 0.575 1.671 23.347", "Si -2.914 5.702 23.342", "C 6.973 1.336 22.711", "C 3.483 5.365 22.710", "C 4.067 2.344 22.709", "C 0.576 6.373 22.709", "C 1.157 3.351 22.713", "C 1.740 0.330 22.710", "C -1.749 4.360 22.709", "Si 6.974 1.337 20.826", "Si 3.484 5.367 20.825", "Si 4.067 2.345 20.825", "Si 0.577 6.374 20.825", "Si 1.158 3.352 20.826", "Si 1.740 0.331 20.825", "Si -1.749 4.360 20.825", "C 4.648 4.024 20.198", "C 5.230 1.002 20.197", "C 1.740 5.031 20.198", "C -1.168 6.039 20.197", "C 2.322 2.009 20.198", "C -0.586 3.016 20.198", "C 4.066 7.046 20.198", "Si 4.649 4.025 18.306", "Si 5.230 1.003 18.306", "Si 1.741 5.032 18.306", "Si -1.167 6.039 18.306", "Si 2.322 2.010 18.306", "Si -0.585 3.017 18.306", "Si 4.067 7.047 18.306", "C 6.975 1.339 17.671", "C 3.486 5.368 17.671", "C 4.067 2.346 17.671", "C 0.578 6.375 17.671", "C 1.159 3.353 17.671", "C 1.741 0.331 17.671", "C -1.748 4.361 17.671", "Si 6.976 1.340 15.786", "Si 3.487 5.369 15.786", "Si 4.068 2.347 15.786", "Si 0.579 6.376 15.786", "Si 1.160 3.354 15.786", "Si 1.742 0.332 15.786", "Si -1.748 4.362 15.786", "C 2.324 6.712 15.158", "C 5.813 2.683 15.159", "C 2.905 3.690 15.159", "C 3.487 0.668 15.159", "C -0.003 4.698 15.158", "C 0.579 1.676 15.158", "C -2.911 5.705 15.159", "Si 2.325 6.714 13.267", "Si 5.814 2.684 13.267", "Si 2.906 3.692 13.267", "Si 3.488 0.670 13.267", "Si -0.002 4.699 13.267", "Si 0.580 1.677 13.267", "Si -2.910 5.706 13.267", "C 6.977 1.341 12.632", "C 3.488 5.370 12.632", "C 4.069 2.348 12.632", "C 0.580 6.378 12.632", "C 1.162 3.356 12.632", "C 1.743 0.334 12.632", "C -1.746 4.363 12.632", "Si 6.978 1.342 10.748", "Si 3.489 5.371 10.748", "Si 4.070 2.349 10.748", "Si 0.581 6.379 10.748", "Si 1.162 3.357 10.748", "Si 1.744 0.335 10.748", "Si -1.746 4.364 10.748", "C 4.652 4.028 10.119", "C 5.233 1.006 10.119", "C 1.744 5.036 10.119", "C -1.164 6.043 10.119", "C 2.326 2.014 10.119", "C -0.582 3.021 10.119", "C 4.070 7.050 10.119", "Si 4.653 4.029 8.230", "Si 5.234 1.007 8.230", "Si 1.745 5.037 8.230", "Si -1.163 6.044 8.230", "Si 2.326 2.015 8.230", "Si -0.582 3.022 8.230", "Si 0.000 0.000 8.230", "C 6.979 1.343 7.600", "C 3.489 5.372 7.600", "C 4.071 2.350 7.600", "C 0.582 6.380 7.600", "C 1.163 3.358 7.600", "C 1.745 0.336 7.600", "C -1.745 4.365 7.600", "H 6.979 1.343 6.500", "H 3.489 5.372 6.500", "H 4.071 2.350 6.500", "H 0.582 6.380 6.500", "H 1.163 3.358 6.500", "H 1.745 0.336 6.500", "H -1.745 4.365 6.500", "Si 2.563 0.728 38.638", "Si -1.927 4.699 34.192", "Si -1.188 3.222 40.634", "Si 5.130 0.750 40.092", "Si 1.075 5.121 44.798", "Si -3.069 6.797 43.094", "Si 3.057 0.269 35.656", "Si 4.075 5.127 45.480", "Si 0.881 3.168 38.466", "Si 5.266 2.321 45.052", "Si 4.109 0.319 43.062", "Si -0.133 2.640 43.527", "Si 6.067 0.109 36.012", "Si -0.469 2.518 35.672", "Si 2.620 5.672 38.613", "Si 2.238 5.508 33.497", "Si -2.927 5.690 40.315", "Si 0.506 1.630 33.084", "Si 3.608 3.040 34.085", "H 4.682 5.982 46.504", "H -0.033 5.369 45.731", "H 5.570 1.345 46.106", "O -1.750 6.455 39.523", "O 4.087 1.193 38.930", "O -1.762 4.517 32.585", "O 0.964 3.048 32.415", "O -1.464 6.823 43.211", "O 4.400 0.659 41.521", "O -0.224 3.769 39.466", "O 3.928 2.509 32.571", "O 2.598 6.550 34.653", "O 0.910 6.026 32.643", "O -2.345 4.309 40.908", "O 1.534 0.516 32.488", "O 0.241 2.743 37.068", "O 2.285 0.479 37.065", "O -1.512 2.813 44.337", "O 4.529 5.576 43.989", "O 0.378 1.120 43.651", "O 2.001 4.269 38.153", "O 3.469 5.469 32.439", "O -3.492 6.573 41.548", "O -0.336 3.011 41.977", "O 0.444 6.744 36.070", "O 4.530 3.593 45.716", "O -1.804 6.224 34.747", "O 2.324 4.043 34.214", "O -0.728 3.915 34.934", "O 4.848 3.941 34.616", "O 3.303 1.703 34.938", "O 1.051 6.228 43.601", "O 7.148 1.357 32.490", "O 2.467 5.239 45.605", "O 0.491 1.647 34.682", "O 6.319 1.827 40.148", "O 2.778 6.615 37.312", "O 4.284 1.660 43.942", "O 1.674 6.361 39.721", "O 1.541 1.866 39.154", "O 4.055 5.384 39.257", "O 6.295 1.707 35.925", "O 0.965 3.634 44.163"], "doped": ["Si 6.935 1.355 30.864", "Si 3.514 5.393 30.841", "Si 4.021 2.428 30.966", "Si 0.346 6.607 31.343", "Si 1.100 3.282 30.860", "Si 1.662 0.342 30.881", "Si -1.761 4.390 30.972", "C 4.670 4.046 30.267", "C 5.187 1.006 30.386", "C 1.853 4.852 30.213", "C -1.174 6.049 30.361", "C 2.319 1.992 30.261", "C -0.644 3.039 30.253", "C 4.019 7.064 30.198", "Si 4.656 4.026 28.383", "Si 5.210 0.985 28.447", "Si 1.739 5.004 28.359", "Si -1.161 6.036 28.438", "Si 2.320 2.002 28.382", "Si -0.614 3.024 28.374", "Si 4.050 7.047 28.345", "C 6.945 1.338 27.755", "C 3.483 5.357 27.727", "C 4.069 2.337 27.768", "C 0.573 6.367 27.786", "C 1.142 3.332 27.736", "C 1.743 0.318 27.756", "C -1.752 4.375 27.750", "Si 6.957 1.335 25.870", "Si 3.481 5.358 25.853", "Si 4.067 2.339 25.877", "Si 0.572 6.370 25.882", "Si 1.150 3.340 25.859", "Si 1.740 0.321 25.870", "Si -1.753 4.366 25.867", "C 2.312 6.705 25.242", "C 5.806 2.683 25.240", "C 2.899 3.676 25.238", "C 3.484 0.661 25.246", "C -0.007 4.694 25.242", "C 0.567 1.661 25.243", "C -2.916 5.700 25.231", "Si 2.315 6.706 23.349", "Si 5.807 2.679 23.349", "Si 2.900 3.681 23.348", "Si 3.483 0.662 23.351", "Si -0.007 4.694 23.349", "Si 0.571 1.667 23.350", "Si -2.915 5.700 23.344", "C 6.969 1.334 22.714", "C 3.480 5.363 22.714", "C 4.064 2.340 22.713", "C 0.573 6.371 22.712", "C 1.154 3.347 22.716", "C 1.738 0.328 22.713", "C -1.751 4.357 22.712", "Si 6.972 1.335 20.829", "Si 3.482 5.364 20.829", "Si 4.065 2.342 20.828", "Si 0.575 6.372 20.827", "Si 1.156 3.349 20.829", "Si 1.739 0.328 20.828", "Si -1.751 4.357 20.827", "C 4.646 4.021 20.200", "C 5.228 0.999 20.199", "C 1.738 5.028 20.200", "C -1.170 6.036 20.199", "C 2.320 2.007 20.200", "C -0.588 3.014 20.200", "C 4.065 7.043 20.201", "Si 4.647 4.023 18.309", "Si 5.229 1.001 18.308", "Si 1.739 5.030 18.309", "Si -1.169 6.038 18.308", "Si 2.321 2.008 18.308", "Si -0.587 3.015 18.308", "Si 4.066 7.045 18.309", "C 6.974 1.337 17.673", "C 3.484 5.366 17.674", "C 4.066 2.344 17.673", "C 0.577 6.373 17.673", "C 1.158 3.351 17.673", "C 1.740 0.330 17.673", "C -1.750 4.359 17.673", "Si 6.975 1.338 15.788", "Si 3.485 5.367 15.788", "Si 4.067 2.345 15.788", "Si 0.578 6.375 15.788", "Si 1.159 3.353 15.788", "Si 1.741 0.331 15.788", "Si -1.749 4.360 15.788", "C 2.323 6.711 15.160", "C 5.812 2.681 15.160", "C 2.904 3.689 15.160", "C 3.486 0.667 15.160", "C -0.004 4.696 15.160", "C 0.578 1.674 15.160", "C -2.912 5.703 15.160", "Si 2.324 6.712 13.268", "Si 5.813 2.683 13.268", "Si 2.905 3.690 13.268", "Si 3.487 0.668 13.268", "Si -0.003 4.697 13.268", "Si 0.579 1.675 13.268", "Si -2.911 5.705 13.268", "C 6.977 1.340 12.633", "C 3.487 5.369 12.633", "C 4.069 2.347 12.633", "C 0.579 6.377 12.633", "C 1.161 3.355 12.633", "C 1.742 0.333 12.633", "C -1.747 4.362 12.633", "Si 6.978 1.341 10.748", "Si 3.488 5.371 10.748", "Si 4.070 2.349 10.748", "Si 0.580 6.378 10.748", "Si 1.162 3.356 10.748", "Si 1.743 0.334 10.748", "Si -1.746 4.363 10.748", "C 4.651 4.028 10.119", "C 5.233 1.006 10.119", "C 1.744 5.035 10.119", "C -1.164 6.042 10.119", "C 2.325 2.013 10.119", "C -0.583 3.020 10.119", "C 4.070 7.050 10.119", "Si 4.653 4.029 8.230", "Si 5.234 1.007 8.230", "Si 1.745 5.037 8.230", "Si -1.163 6.044 8.230", "Si 2.326 2.015 8.230", "Si -0.582 3.022 8.230", "Si 0.000 0.000 8.230", "C 6.979 1.343 7.600", "C 3.489 5.372 7.600", "C 4.071 2.350 7.600", "C 0.582 6.380 7.600", "C 1.163 3.358 7.600", "C 1.745 0.336 7.600", "C -1.745 4.365 7.600", "H 6.979 1.343 6.500", "H 3.489 5.372 6.500", "H 4.071 2.350 6.500", "H 0.582 6.380 6.500", "H 1.163 3.358 6.500", "H 1.745 0.336 6.500", "H -1.745 4.365 6.500", "Si 2.561 0.748 38.643", "Si -1.897 4.706 34.212", "Si -1.183 3.238 40.638", "Si 5.140 0.767 40.079", "Si 1.075 5.121 44.798", "Si -3.067 6.797 43.093", "Si 3.076 0.280 35.668", "Si 4.075 5.127 45.480", "Si 0.884 3.178 38.484", "Si 5.266 2.321 45.052", "Si 4.116 0.320 43.057", "Si -0.132 2.638 43.529", "Si 6.063 0.102 36.001", "Si -0.476 2.515 35.699", "Si 2.640 5.672 38.584", "Si 2.313 5.440 33.500", "Si -2.919 5.703 40.312", "Si 0.415 1.605 33.113", "Si 3.667 3.056 34.119", "H 4.682 5.982 46.504", "H -0.033 5.369 45.731", "H 5.570 1.345 46.106", "O -1.741 6.466 39.517", "O 4.079 1.228 38.941", "O -1.743 4.533 32.601", "O 0.958 2.995 32.460", "O -1.460 6.826 43.197", "O 4.430 0.649 41.517", "O -0.210 3.796 39.483", "O 3.975 2.769 32.555", "O 2.515 6.587 34.589", "O 1.035 5.667 32.516", "O -2.339 4.325 40.912", "O 1.328 0.440 32.482", "O 0.230 2.751 37.094", "O 2.287 0.527 37.063", "O -1.512 2.813 44.337", "O 4.529 5.576 43.989", "O 0.382 1.119 43.655", "O 2.020 4.257 38.162", "O 3.555 5.481 32.463", "O -3.492 6.581 41.546", "O -0.337 3.011 41.981", "O 0.444 6.741 36.128", "O 4.531 3.593 45.716", "O -1.777 6.231 34.763", "O 2.373 4.031 34.287", "O -0.697 3.910 34.941", "O 4.893 3.954 34.686", "O 3.361 1.689 34.914", "O 1.053 6.228 43.602", "O 7.046 1.403 32.508", "O 2.467 5.239 45.605", "O 0.457 1.613 34.712", "O 6.326 1.848 40.136", "O 2.824 6.565 37.250", "O 4.284 1.660 43.942", "O 1.684 6.392 39.662", "O 1.527 1.869 39.174", "O 4.067 5.397 39.250", "O 6.286 1.704 35.953", "O 0.965 3.634 44.163", "F 3.692 0.419 32.491"]}, "notes_on_the_results": {"warnings": ["In r²SCAN a site at the interface is only 0.07 eV over the interface's lowest and gives a shift of +0.31 eV, so the shift hangs on which is taken."]}, "run_times": ["r²SCAN relaxation in our DFT code, 49 runs (209 to 210 atoms): 86 to 1,897 s each on 16 vCPUs (AMD EPYC, Intel Xeon).", "search of the dopant's sites with the learned potential PET-MAD (209 atoms): 1,353 s on 16 vCPUs (AMD EPYC).", "r²SCAN single point in our DFT code, 4 runs (210 atoms): 360 to 616 s each on 32 vCPUs (AMD EPYC, Intel Xeon).", "r²SCAN single point in our DFT code, 13 runs (209 to 210 atoms): 41 to 338 s each on 16 vCPUs (AMD EPYC, Intel Xeon).", "HSE06 single point in our DFT code, 5 runs (209 to 210 atoms): 127 to 358 s each on 32 vCPUs (AMD EPYC).", "HSE06 single point in our DFT code, 4 runs (210 atoms): 199 to 545 s each on 60 vCPUs (AMD EPYC, Intel Xeon).", "HSE06 single point in our DFT code (209 atoms): 134 s on 16 vCPUs (AMD EPYC).", "run in our DFT code that needed a larger machine (210 atoms): 484 s on 60 vCPUs (AMD EPYC).", "r²SCAN band edges of a bulk crystal in our DFT code, 2 runs (8 atoms): 5 to 8 s each on 16 vCPUs (AMD EPYC).", "HSE06 band edges of a bulk crystal in our DFT code (8 atoms): 15 s on 16 vCPUs (AMD EPYC)."]}